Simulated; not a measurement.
{"formula": "TaNb6Pt", "space_group": "Amm2", "property": "relaxed structure and formation energy", "method": {"name": "r²SCAN", "program": "dft", "known_error": "On alloys and other crystals with few anions or none in our tests, it missed measured formation enthalpies by 0.05 eV per atom and volumes by 1.5% on average. Its competing phases and elements may have used any of our builds. Put on one zero, their energies agreed within 0.13 meV per atom in nine of ten, but about one magnetic run in fifty ended in another state."}, "notes": ["A learned potential took the relaxation's first steps, and DFT finished it. No distortion of lower symmetry was looked for, except any that an order of spins or orbitals brings, so the crystal may be unstable against one.", "The values with spin–orbit coupling rest on a further run, with no atom moved. All the others leave it out.", "The hull is built from a list of measured and predicted phases of these elements, in the same method. Most of those were relaxed by a learned potential and then loosely by DFT, which in a few left the potential's cell as it was.", "In our tests the cohesive energies of 22 transition metals missed by 0.4 eV per atom on average, and a compound carries its elements' errors in proportion.", "The states at the Fermi level are averaged over about 0.1 eV.", "A label such as Nb1 counts that element's sites, in the structure's order.", "The formation energy is relative to bcc Ta, bcc Nb and fcc Pt."], "values": {"formation_energy_eV_per_atom": -0.227, "energy_above_hull_meV_per_atom": 27, "cohesive_energy_eV_per_atom": 6.76, "band_gap_eV": 0.0, "states_at_fermi_level_per_eV_per_atom": 0.58, "unenhanced_sommerfeld_coefficient_mJ_per_K2_per_mol_of_atoms": 1.36, "density_g_per_cm3": 11.1, "volume_Å3_per_atom": 17.46, "magnetic_order": "none", "formation_energy_with_spin_orbit_eV_per_atom": -0.231, "band_gap_with_spin_orbit_eV": 0.0, "states_at_fermi_level_with_spin_orbit_per_eV_per_atom": 0.59, "dimensions_of_bonding": 3, "is_polar": true, "nearest_neighbours_Å": {"Nb–Nb": 2.77, "Ta–Nb": 2.79, "Ta–Pt": 2.82}, "neighbours": {"Ta": "12 Nb at 2.79 to 3.34 Å and 2 Pt at 2.82 Å", "Nb1": "10 Nb (6 at 2.77 to 2.87 and 4 at 3.28 Å), 2 Pt at 2.83 Å and 2 Ta at 3.19 and 3.34 Å", "Nb2": "10 Nb (6 at 2.77 to 2.87 and 4 at 3.28 Å), 2 Ta at 2.79 Å and 2 Pt at 3.27 Å", "Nb3": "10 Nb (6 at 2.80 to 2.87 and 4 at 3.27 to 3.28 Å), 2 Ta at 2.85 and 2.87 Å and 2 Pt at 3.26 Å", "Nb4": "10 Nb (6 at 2.80 to 2.87 and 4 at 3.27 to 3.28 Å), 2 Pt at 2.85 and 2.87 Å and 2 Ta at 3.26 Å", "Pt": "2 Ta at 2.82 Å and 12 Nb (6 at 2.83 to 2.87 and 6 at 3.26 to 3.27 Å)"}, "lowest_mixture_of_other_formulas": [{"formula": "Nb7Pt", "space_group": "F4_132", "share_of_atoms": 0.756, "formation_energy_eV_per_atom": -0.252, "structure_is_from": "our own calculations"}, {"formula": "Ta4Nb4Pt", "space_group": "I4/mmm", "share_of_atoms": 0.2, "formation_energy_eV_per_atom": -0.23, "structure_is_by_analogy": true}, {"formula": "Ta13Pt3", "space_group": "Pmmm", "share_of_atoms": 0.044, "formation_energy_eV_per_atom": -0.381, "structure_is_from": "our own calculations"}], "energy_above_that_mixture_meV_per_atom": 27}, "structure": {"cell": {"a": 4.551, "b": 9.388, "c": 6.537}, "sites": [["Ta", "2a", 0, 0, 0], ["Nb", "2a", 0, 0, 0.4883], ["Nb", "2b", 0.5, 0, 0.2465], ["Nb", "4d", 0, 0.2488, 0.7442], ["Nb", "4e", 0.5, 0.2487, 0.9953], ["Pt", "2b", 0.5, 0, 0.7463]], "relaxed_in": "r²SCAN", "before_relaxation": {"source": "a calculated one from the Alexandria database", "space_group": "Amm2", "cell": {"a": 4.593, "b": 9.394, "c": 6.573}, "sites": [["Ta", "2a", 0, 0, 0], ["Nb", "2a", 0, 0, 0.4898], ["Nb", "2b", 0.5, 0, 0.2473], ["Nb", "4d", 0, 0.249, 0.7451], ["Nb", "4e", 0.5, 0.249, 0.9965], ["Pt", "2b", 0.5, 0, 0.7477]]}}, "notes_on_the_results": {"notes": ["Another structure of this formula, one from Alexandria in space group Pm-3, lies 7 meV per atom below the crystal. That structure has a formation energy of −0.234 eV per atom and 17.8 Å³ per atom, and is listed with 8 atoms in its primitive cell. On its own mesh of k-points, that structure's gap is zero in r²SCAN.", "The relaxed crystal is itself among the listed phases, one from Alexandria.", "No lower state came from starting with parallel spins."]}, "run_times": {"relaxation_and_ground_state": ["The learned potential PET-MAD, first guess at the structure, which DFT may not use (8 atoms): 19 s on 4 vCPUs (AMD EPYC).", "r²SCAN single point, 5 runs (8 atoms): from 11 s (240 k-points, light settings) to 28 s (648 k-points) on 4 vCPUs (AMD EPYC), summing to 95 s.", "r²SCAN relaxation (8 atoms, 256 k-points, 6 steps): 13 s on 16 vCPUs (AMD EPYC).", "r²SCAN single point with band energies (8 atoms, 336 k-points, bands at 257 k-points): 13 s on 16 vCPUs (AMD EPYC).", "r²SCAN single point with density of states (8 atoms, 175 k-points, 1,400-point k-mesh for the density of states): 15 s on 16 vCPUs (AMD EPYC).", "r²SCAN+SOC single point with density of states (8 atoms, 175 k-points, 1,400-point k-mesh for the density of states): 30 s on 16 vCPUs (AMD EPYC).", "Together these used 27 vCPU-minutes."]}}